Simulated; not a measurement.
{"formula": "LaMg6Ga2", "space_group": "P4/mmm", "property": "relaxed structure and formation energy", "method": {"name": "r²SCAN", "program": "dft", "known_error": "On alloys and other crystals with few anions or none in our tests, it missed measured formation enthalpies by 0.05 eV per atom and volumes by 1.5% on average. Its competing phases and elements may have used any of our builds. Put on one zero, their energies agreed within 0.13 meV per atom in nine of ten, but about one magnetic run in fifty ended in another state."}, "notes": ["A learned potential took the relaxation's first steps, and DFT finished it. No distortion of lower symmetry was looked for, except any that an order of spins or orbitals brings, so the crystal may be unstable against one.", "The hull is built from a list of measured and predicted phases of these elements, in the same method. Most of those were relaxed by a learned potential and then loosely by DFT, which in a few left the potential's cell as it was.", "The states at the Fermi level are averaged over about 0.1 eV.", "A label such as Mg1 counts that element's sites, in the structure's order.", "The formation energy is relative to double hcp La, hcp Mg and α-Ga.", "Our list of phases has no other structure of this formula, so none was compared."], "structure": {"cell": {"a": 4.447, "c": 10.361}, "sites": [["La", "1a", 0, 0, 0], ["Mg", "1b", 0, 0, 0.5], ["Mg", "1d", 0.5, 0.5, 0.5], ["Mg", "4i", 0, 0.5, 0.2784], ["Ga", "2h", 0.5, 0.5, 0.1192]], "relaxed_in": "r²SCAN", "before_relaxation": {"source": "a calculated one from the Alexandria database", "space_group": "P4/mmm", "cell": {"a": 4.5, "c": 10.193}, "sites": [["La", "1a", 0, 0, 0], ["Mg", "1b", 0, 0, 0.5], ["Mg", "1d", 0.5, 0.5, 0.5], ["Mg", "4i", 0, 0.5, 0.2802], ["Ga", "2h", 0.5, 0.5, 0.122]]}}, "values": {"formation_energy_eV_per_atom": -0.286, "energy_above_hull_meV_per_atom": 4, "cohesive_energy_eV_per_atom": 2.49, "band_gap_eV": 0.0, "states_at_fermi_level_per_eV_per_atom": 0.35, "unenhanced_sommerfeld_coefficient_mJ_per_K2_per_mol_of_atoms": 0.83, "density_g_per_cm3": 3.44, "volume_Å3_per_atom": 22.77, "magnetic_order": "none", "dimensions_of_bonding": 3, "is_polar": false, "nearest_neighbours_Å": {"Ga–Ga": 2.47, "Mg–Ga": 2.77, "Mg–Mg": 3.14, "La–Ga": 3.38}, "neighbours": {"La": "8 Ga at 3.38 Å and 8 Mg at 3.64 Å", "Mg1": "12 Mg (4 at 3.14 and 8 at 3.20 Å) [cuboctahedron]", "Mg2": "12 Mg (4 at 3.14 and 8 at 3.20 Å) [cuboctahedron]", "Mg3": "2 Ga at 2.77 Å (107° apart), 8 Mg (4 at 3.14 and 4 at 3.20 Å) and 2 La at 3.64 Å [cuboctahedron]", "Ga": "1 Ga at 2.47 Å, 4 Mg at 2.77 Å and 4 La at 3.38 Å"}, "lowest_mixture_of_other_formulas": [{"formula": "LaMg2Ga2", "space_group": "I4/mmm", "share_of_atoms": 0.556, "formation_energy_eV_per_atom": -0.523, "structure_is_from": "OQMD"}, {"formula": "Mg", "share_of_atoms": 0.444}], "energy_above_that_mixture_meV_per_atom": 4}, "notes_on_the_results": {"notes": ["The relaxed crystal is itself among the listed phases, one from Alexandria.", "No lower state came from starting with parallel or opposed spins."]}, "run_times": {"relaxation_and_ground_state": ["The learned potential PET-MAD, first guess at the structure, which DFT may not use (9 atoms): 9 s on 4 vCPUs (AMD EPYC).", "r²SCAN single point, 8 runs (9 atoms): from 8 s (192 k-points, light settings) to 14 s (432 k-points) on 4 vCPUs (AMD EPYC), summing to 86 s.", "r²SCAN single point, 3 runs (18 atoms, spin-polarised, light settings): from 10 s (100 k-points) to 11 s (128 k-points) on 16 vCPUs (AMD EPYC), summing to 31 s.", "r²SCAN relaxation (9 atoms, 196 k-points, 5 steps): 16 s on 4 vCPUs (AMD EPYC).", "r²SCAN single point with band energies (9 atoms, 256 k-points, bands at 121 k-points): 7 s on 16 vCPUs (AMD EPYC).", "Together these used 18 vCPU-minutes."]}}